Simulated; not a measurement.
{"material": "amorphous Fe₃₉B₃₃Co₂₈", "nominal_atomic_percent": {"B": 33.0, "Co": 28.0, "Fe": 39.0}, "how_its_cells_were_made": "The learned potential PET-OMat-S 1.0 cooled 4 melts of about 100 atoms (starting temperature 2600 to 2700 K) at 70 to 76 K/ps, with its pressure corrected to DFT's, to 45% of their starting temperature, and then to 300 K in a few ps. VASP, in r²SCAN at one k-point, with collinear spin from a ferromagnetic start, then relaxed each glass's atoms and volume at 0 K. So fast a quench leaves more disorder than a real glass has, and the composition may really crystallise or unmix.", "cell": "Number 2 of 4. One cell's values scatter about the glass's.", "atoms_in_the_cell": {"B": 34, "Co": 28, "Fe": 40}, "structure": {"method": "A learned potential's quench, relaxed in r²SCAN by VASP.", "cubic_cell_side_angstrom": 9.848, "positions_angstrom": {"B": [[7.82, 2.24, 9.84], [1.15, 2.98, 7.31], [2.65, 0.82, 4.85], [8.83, 9.06, 4.21], [4.45, 1.42, 7.59], [3.74, 0.64, 2.02], [1.41, 5.69, 0.05], [8.52, 4.65, 1.97], [6.25, 1.24, 4.55], [6.64, 8.71, 6.75], [7.45, 3.94, 7.65], [1.01, 2.57, 2.86], [1.7, 7.43, 0.25], [3.07, 3.75, 1.78], [0.06, 1.66, 6.76], [4.62, 8.25, 4.25], [7.5, 7.1, 6.71], [7.25, 9.79, 8.02], [0.84, 8.07, 6.65], [0.5, 9.56, 7.5], [1.47, 6.08, 4.54], [5.08, 6.67, 1.27], [9.32, 7.64, 2.98], [4.31, 4.53, 8.61], [4.42, 2.78, 9.03], [8.49, 4.87, 4.92], [8.1, 7.86, 0.56], [4.0, 7.46, 7.49], [0.38, 4.54, 4.86], [1.85, 2.28, 8.9], [8.94, 9.39, 8.49], [4.54, 9.7, 0.61], [5.4, 5.53, 4.65], [7.37, 2.32, 3.62]], "Co": [[4.21, 8.31, 2.27], [9.45, 1.98, 1.34], [3.38, 0.93, 9.21], [8.55, 4.11, 0.07], [4.33, 5.45, 6.7], [2.51, 7.14, 6.07], [6.14, 0.82, 6.55], [6.07, 8.36, 0.58], [8.68, 8.74, 6.48], [3.55, 6.41, 4.0], [8.28, 0.72, 2.9], [4.5, 2.43, 1.17], [5.87, 6.89, 3.21], [7.97, 0.23, 0.23], [0.6, 4.73, 8.38], [0.81, 0.36, 9.35], [9.74, 2.44, 8.79], [9.15, 3.26, 3.59], [7.6, 8.36, 2.41], [7.02, 6.0, 1.0], [4.51, 0.36, 3.87], [9.57, 5.69, 3.36], [2.71, 3.89, 9.72], [5.41, 2.67, 3.44], [2.57, 8.81, 3.99], [2.36, 9.21, 1.1], [0.9, 0.57, 3.21], [3.99, 4.07, 4.89]], "Fe": [[5.53, 3.35, 7.3], [9.16, 3.66, 6.48], [8.48, 1.22, 5.25], [3.15, 3.22, 7.41], [6.23, 3.87, 9.53], [2.74, 6.01, 8.39], [3.05, 2.24, 3.28], [1.92, 4.78, 6.17], [2.23, 1.07, 7.07], [3.05, 5.89, 1.34], [1.33, 2.54, 5.13], [9.84, 8.96, 1.39], [7.81, 1.93, 7.75], [1.99, 1.81, 1.16], [3.85, 7.72, 9.74], [0.76, 4.19, 1.4], [5.42, 7.32, 5.89], [0.82, 0.07, 5.53], [2.32, 8.64, 8.17], [1.55, 7.24, 2.53], [3.82, 9.27, 6.11], [7.88, 7.0, 4.57], [9.62, 6.2, 6.27], [6.04, 0.51, 2.08], [8.23, 5.72, 8.28], [7.1, 3.06, 1.76], [4.93, 4.76, 2.34], [7.45, 7.9, 8.56], [6.89, 5.29, 6.18], [9.5, 6.38, 0.91], [5.51, 6.26, 8.77], [0.53, 7.82, 4.66], [2.08, 4.47, 3.45], [6.88, 3.1, 5.44], [7.07, 4.76, 3.5], [5.93, 1.29, 9.27], [4.27, 1.94, 5.57], [6.65, 9.09, 4.61], [0.19, 7.4, 8.55], [5.1, 9.08, 8.2]]}}, "density": {"method": "The volume that VASP's r²SCAN gave after the learned potential's quench.", "known_error": "Against 31 measured amorphous metals it was 3% high on average, and its root-mean-square error in a change was 9%.", "g_per_cm3": 7.39}}